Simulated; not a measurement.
{"formula": "ScHfTaO6", "space_group": "P4_2nm", "property": "large polarons", "method": {"name": "r²SCAN, by Fröhlich's model and Feynman's solution of it, from the band masses, the Born charges and the vibrations at Γ", "program": "dft", "known_error": "In our tests on six simple semiconductors and halides, the electrons' coupling lay within 20% of the value that follows from measurements in five (listed by Devreese, arXiv:cond-mat/0004497) and was half of it in CuCl (whose measured phonon we took from memory), and holes, edges of d or f bands and compounds of Pb, Bi or Po weren't tested."}, "notes": ["Spin–orbit coupling is left out. Where an edge is made of the levels of Hf or Ta, other than s levels, it can change that carrier's mass severalfold, and the other values change with the mass.", "Masses are in electron masses, at the polar phonons' energy from each band edge, and α is the Fröhlich coupling. The model leaves out short-range forces, which can trap a carrier whatever its α.", "Here k is in the reciprocal vectors of the cell that is given.", "The remaining notes are on the crystal's structure and ground state.", "In a wide-gap oxide of Ti, V, Nb, Ta, Mo or W, the gap in r²SCAN is typically 0 to 15% below the measured edge of absorption, by our tests."], "caution": "Some of these results are doubtful; see the notes after them.", "values": {"electron_frohlich_coupling": null, "electron_polaron_binding_meV": null, "electron_polaron_mass_m_e": null, "hole_frohlich_coupling": 3.33, "hole_polaron_binding_meV": 295, "hole_polaron_mass_m_e": 4.2, "mean_longitudinal_polar_phonon_meV": 85}, "structure": {"cell": {"a": 4.789, "c": 9.481}, "sites": [["Sc", "2a", 0, 0, 0], ["Hf", "2a", 0, 0, 0.3329], ["Ta", "2a", 0, 0, 0.6671], ["O", "4c", 0.1904, 0.1904, 0.5073], ["O", "4c", 0.1931, 0.1931, 0.8248], ["O", "4c", 0.2046, 0.2046, 0.1698]], "relaxed_in": "r²SCAN", "starting_structure": "a calculated one from the Alexandria database"}, "ground_state": {"method": "r²SCAN", "program": "dft", "energy_above_hull_meV_per_atom": 29, "magnetic_order": "none"}, "notes_on_the_results": {"notes": ["ε∞ is 4.67 and ε₀ is 30.8, and 1/ε∞ − 1/ε₀, as a mean over directions, is 0.182. The longitudinal polar modes that screen most lie between 53 and 95 meV.", "Electrons, at a point near k = (0.25, 0, 0): the conductivity mass is 1.9, and α uses ⟨√m⟩² = 2.2. Summed over the polar modes, α is 3.44, and with a mean phonon of 84 meV the length √(ħ/2mω) is 4.6 Å. The polaron is bound by 305 meV, and its mass is 4.8. With the band's anisotropy, the coupling is taken to add to the polaron's mass as α = 4.03 would in a round band. By direction and band, the masses run from about 1.0 to 4.9 or more, so one mass stands for them only roughly. So heavy a carrier, with so short a length, may really be a small polaron, which this model doesn't describe. None of these numbers for the electrons counts as a value, since in r²SCAN another valley at R, or a flat stretch of the band, lies within 0.05 eV of their edge, and the model leaves that out.", "Holes, at Γ: the conductivity mass is 2.0, and α uses ⟨√m⟩² = 2.0. Summed over the polar modes, α is 3.33, and with a mean phonon of 85 meV the length √(ħ/2mω) is 4.7 Å. The polaron is bound by 295 meV, and its mass is 4.2. So heavy a carrier, with so short a length, may really be a small polaron, which this model doesn't describe."]}, "run_times": {"this_property": ["r²SCAN DFPT Γ-point phonons, permittivity and Born charges with their ground state (18 atoms, 75 k-points, further k-points of its own for the field's response): 29 s on 16 vCPUs (AMD EPYC).", "r²SCAN single point with band energies (18 atoms, 75 k-points, bands at 98 k-points): 10 s on 16 vCPUs (AMD EPYC).", "r²SCAN single point with band energies, 4 runs (18 atoms, 75 k-points): from 15 s (bands at 3 k-points) to 39 s (bands at 49 k-points) on 4 vCPUs (Intel Xeon), summing to 97 s.", "Together these used 17 vCPU-minutes."]}}